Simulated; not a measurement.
{"formula": "Fe4Al3Ge", "space_group": "P4/mmm", "property": "Bader charges", "method": {"name": "r²SCAN, with Bader's analysis of the density", "program": "our DFT code", "known_error": "In our tests on over 100 crystals, our DFT code's and VASP's mean charges of an element differed by 0.01 e in the median, and by about 0.3 e at most, in perchlorates, where our DFT code's match a calculation with all the electrons."}, "notes": ["Sites are numbered by element in the order of the structure's list, and are given only where an element's atoms differ by 0.05 e or more.", "A Bader charge is not an oxidation state: in a salt it's usually smaller, and in an alloy it also counts how the atoms share the space.", "Our own script averages the atoms' charges, and gives any maximum of the density on a bond between two like atoms of a non-metal or metalloid to those atoms.", "Electrons between the atoms, as in an electride, count as an atom's unless the density has a maximum there.", "The remaining notes are on the crystal's structure and ground state.", "r²SCAN puts the magnetic metals Cr, Fe and Co too low in energy beside many of their compounds, so one that has been made can seem unstable, most of all where that element is among its competing phases.", "r²SCAN can give a metal moments that are too large, or that the real one lacks, and can choose the wrong order."], "caution": "The crystal's structure or ground state is in some doubt; see the notes after the results.", "values": {"mean_charges_e": {"Fe": -1.12, "Al": 1.56, "Ge": -0.2}, "charges_of_unlike_sites_e": {"Fe1": -1.49, "Fe2": -0.76, "Al1": 1.49, "Al2": 1.6}, "mean_basin_volumes_Å3": {"Fe": 16.0, "Al": 7.0, "Ge": 13.5}}, "structure": {"cell": {"a": 2.907, "c": 11.659}, "sites": [["Fe", "2g", 0, 0, 0.1275], ["Fe", "2g", 0, 0, 0.3824], ["Al", "1c", 0.5, 0.5, 0], ["Al", "2h", 0.5, 0.5, 0.2543], ["Ge", "1d", 0.5, 0.5, 0.5]], "relaxed_in": "r²SCAN", "starting_structure": "a calculated one from the Alexandria database"}, "ground_state": {"method": "r²SCAN", "program": "our DFT code", "energy_above_hull_meV_per_atom": 127, "magnetic_order": "antiferromagnetic"}, "notes_on_the_results": {"notes": ["The remaining notes are on the crystal's structure and ground state.", "Another structure of this formula, one from our own calculations in space group I4/mmm, lies 21 meV per atom below the crystal.", "In its magnetic order, a distortion strains the crystal by up to 2.2%, which is averaged out in the structure that is given."]}, "run_times": {"this_property": ["Our DFT code, r²SCAN single point with Bader charges (16 atoms, 432 k-points, spin-polarised): 58 s on 16 vCPUs (AMD EPYC)."]}}